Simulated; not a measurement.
{"formula": "DyCuSb2", "space_group": "P4/nmm", "property": "surface energy and work function", "of": {"face": "(1 0 0)", "termination": "DyCuSb2, with DyCuSb2 at 2.13 Å beneath it as cut"}, "method": {"name": "r²SCAN on a slab", "program": "our DFT code", "known_error": "In our r²SCAN tests, work functions were 0.2 eV too low on average and up to 0.7 (37 faces of 16 crystals), and five elements' mean surface energies within 21% of measurement; compounds' are untested."}, "notes": ["The surface stress is rough: in our test on one face of a metal, it went from 0.8 to 1.9 N/m with the mesh and the thickness.", "The slab is bare and stoichiometric. A learned potential (PET-OMat) chose its cut and starting positions, from which r²SCAN relaxed it. A reconstruction may have been missed, and no other thickness was tried.", "The values leave out spin–orbit coupling.", "The remaining notes are on the crystal's structure and ground state.", "Dy is calculated as trivalent, with its 4f electrons held in the core, so their moment and levels are left out. Its PAW file is pslibrary's, regenerated with an added f projector that was set by agreement with VASP.", "The ground state's values with spin–orbit coupling are our DFT code's without it, plus the changes that VASP finds in r²SCAN, since our DFT code can't add it with our PAW files that hold 4f electrons in the core."], "structure": {"origin_choice": 2, "cell": {"a": 4.251, "c": 10.029}, "sites": [["Dy", "2c", 0.25, 0.25, 0.2518], ["Cu", "2a", 0.75, 0.25, 0], ["Sb", "2b", 0.75, 0.25, 0.5], ["Sb", "2c", 0.25, 0.25, 0.8415]], "relaxed_in": "r²SCAN", "starting_structure": "a calculated one from the Materials Project", "slab": {"atoms": 24, "thickness_A": 12.8, "surface_cell": {"a": 4.25, "b": 10.03, "gamma": 90.0}}}, "values": {"surface_energy_J_per_m2": 0.87, "work_function_eV": 4.25, "tensile_surface_stress_averaged_over_directions_N_per_m": 1.0, "outer_atoms_move_out_from_slab_middle_A": {"Dy": -0.3, "Cu": -0.52, "Sb": 0.28}}, "ground_state": {"method": "r²SCAN", "program": "our DFT code", "energy_above_hull_meV_per_atom": 0, "magnetic_order_without_4f_moments": "none"}, "notes_on_the_results": {"notes": ["The cut breaks 14.1 Dy–Sb (3.15 to 3.27 Å), 4.7 Cu–Cu (3.01 Å), 4.7 Cu–Sb (2.65 Å), 4.7 Dy–Cu (3.30 Å) and 4.7 Sb–Sb (3.01 Å) bonds per nm², for the two new faces together."]}, "run_times": {"this_property": ["The learned potential PET-OMat, first guess at the structure, which DFT may not use (8 atoms): 8 s on 4 vCPUs (AMD EPYC).", "The learned potential PET-OMat, screening and relaxations of candidate slabs, 4 runs (at most 112 atoms): from 30 s (1 face) to 2.5 min (12 faces) on 16 vCPUs (AMD EPYC), summing to 4.7 min.", "Our DFT code, r²SCAN relaxation in a fixed cell, 4 runs (cell with vacuum): from 20 s (16 atoms, 81 k-points, 4 steps) to 61 s (32 atoms, 45 k-points, 6 steps) on 16 vCPUs (AMD EPYC), summing to 3.2 min.", "Our DFT code, r²SCAN single point, 5 runs: from 16 s (16 atoms, 169 k-points, cell with vacuum) to 50 s (32 atoms, 91 k-points, cell with vacuum) on 16 vCPUs (AMD EPYC), summing to 2.7 min.", "Our DFT code, r²SCAN single point, 3 runs (8 atoms): from 27 s (1,183 k-points) to 75 s (1,105 k-points) on 4 vCPUs (AMD EPYC), summing to 2.7 min.", "Together these used 3.0 vCPU-hours.", "These runs were for 4 cuts of its faces together."]}}